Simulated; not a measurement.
{"series": "Splitting the dimer of M(CF3)4, in the gas", "what_changes": "the central atom, M", "about": "These values are gathered from the members' own records, and the series may have further members that aren't given here. A pair of members is compared in the methods that have both. The methods disagree on it if two put it in opposite orders, each by more than any stated margin, and it's otherwise too close to tell if one is within that margin. Signs are counted likewise. A percentage is null where the mean size is within the margin. Agreement between methods doesn't show that they're right.", "quantities": [{"quantity": "the reaction's enthalpy at 298 K, in kJ/mol", "methods_and_checks": ["Single points, in Gaussian bases, on PBE0-D3(BJ) structures, with shared vibrational and spin–orbit terms. CCSD(T) is in a triple-zeta basis, with MP2's correction to quadruple zeta. A member may never have been made. The check that follows covers only the members that are marked as within it. On 20 measured enthalpies of splitting dimers (halides of Li, Na, K, Al, Ga, In, Sn and Fe, and Al2Me6), ωB97M-V is off by a mean of 5 kJ/mol (3.1%), and passes the marks that were set beforehand."], "members": [{"member": "Ti(CF3)4", "note": "The dimer is bridged by 2 CF3. Without the double hybrid the functionals' values of the reaction energy still span 94 kJ/mol, and no CCSD(T) decides between them. Its own record has more doubts.", "ωB97M-V": 226.5, "PBE0-D3(BJ)": 132.5, "r²SCAN-D4": 219.6, "ωB97M(2)": 255.9}, {"member": "V(CF3)4", "note": "The dimer is bridged by 2 CF3. In ωB97M-V the broken-symmetry singlet (a mixture of spins, with ⟨S²⟩ = 1.06 in ωB97M-V) of [V(CF3)4]2 is only 0 kJ/mol higher, which is too little to be sure of its spin.", "ωB97M-V": 25.0, "PBE0-D3(BJ)": -12.8, "r²SCAN-D4": 12.5, "ωB97M(2)": 38.9}], "agreement": {"margin": 4.0, "all methods": {"on_each_member's_sign": {"agree": 1, "disagree": 1}, "on_each_pair's_order": {"agree": 1, "disagree": 0}}, "PBE0-D3(BJ) against ωB97M-V": {"on_each_member's_sign": {"agree": 1, "disagree": 1}, "on_each_pair's_order": {"agree": 1, "disagree": 0}, "mean_difference": -65.9, "mean_absolute_difference_as_percent_of_the_mean_size": 52.4, "mean_absolute_difference_in_changes_between_members_as_percent_of_their_mean_size": 27.9}, "r²SCAN-D4 against ωB97M-V": {"on_each_member's_sign": {"agree": 2, "disagree": 0}, "on_each_pair's_order": {"agree": 1, "disagree": 0}, "mean_difference": -9.7, "mean_absolute_difference_as_percent_of_the_mean_size": 7.7, "mean_absolute_difference_in_changes_between_members_as_percent_of_their_mean_size": 2.8}, "ωB97M(2) against ωB97M-V": {"on_each_member's_sign": {"agree": 2, "disagree": 0}, "on_each_pair's_order": {"agree": 1, "disagree": 0}, "mean_difference": 21.7, "mean_absolute_difference_as_percent_of_the_mean_size": 17.2, "mean_absolute_difference_in_changes_between_members_as_percent_of_their_mean_size": 7.7}}}]}